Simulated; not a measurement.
{"formula": "Ba2Pt4ZnIn3", "space_group": "P-4m2", "property": "plasma frequency and Fermi velocity", "method": {"name": "r²SCAN", "program": "The DFT code and BoltzTraP2 26.3.1", "known_error": "In our tests on 28 metals, its plasma frequencies missed the measured ones by 13% in the median and were mostly too high, most of all in the magnets Fe and FeSn, at 1.7 and 2.6 times the measured."}, "notes": ["BoltzTraP2 interpolated the bands from 594 irreducible k-points. The sums over the Fermi surface are at 300 K, without spin–orbit coupling. The plasma frequency is Drude's, unscreened. All electrons are taken to have one mean free path λ, which isn't calculated. Correlations that make electrons heavier are left out."], "structure": {"cell": {"a": 4.763, "c": 10.479}, "sites": [["Ba", "2g", 0, 0.5, 0.2448], ["Pt", "1a", 0, 0, 0], ["Pt", "1b", 0.5, 0.5, 0], ["Pt", "2g", 0, 0.5, 0.6187], ["Zn", "1c", 0.5, 0.5, 0.5], ["In", "1d", 0, 0, 0.5], ["In", "2g", 0, 0.5, 0.8771]], "relaxed_in": "r²SCAN", "starting_structure": "a calculated one from the Alexandria database"}, "values": {"plasma_frequency_eV": 4.44, "rms_fermi_velocity_1e5_m_per_s": 6.17, "resistivity_times_mean_free_path_1e-16_ohm_m2": 16.2, "lowest_plasma_frequency_eV": 3.19, "highest_plasma_frequency_eV": 4.95, "resistivity_times_mean_free_path_along_best_axis_1e-16_ohm_m2": 13.0, "resistivity_times_mean_free_path_along_worst_axis_1e-16_ohm_m2": 31.2}, "ground_state": {"method": "r²SCAN", "program": "dft", "energy_above_hull_meV_per_atom": 50, "magnetic_order": "none"}, "notes_on_the_results": {"notes": ["The plasma frequency is 4.95 eV in the ab plane and 3.19 along c, with a root mean square of 4.44. On their own k-mesh, these sums have 0.47 states per eV and atom at the Fermi level.", "The resistivity times λ is 13.0 × 10⁻¹⁶ Ω m² in the ab plane and 31.2 along c, with a harmonic mean of 16.2."]}, "run_times": {"this_property": ["r²SCAN single point with band energies (10 atoms, 192 k-points, bands at 40 k-points): 33 s on 4 vCPUs (AMD EPYC).", "r²SCAN single point with band energies, 6 runs (10 atoms, 192 k-points): from 17 s (bands at 228 k-points) to 40 s (bands at 320 k-points) on 16 vCPUs (AMD EPYC), summing to 3.1 min.", "BoltzTraP2, band interpolation and Boltzmann transport, 4 runs (10 atoms, 9 bands): from 6 s (40 irreducible k-points) to 10 s (594 irreducible k-points) on 4 vCPUs (AMD EPYC), summing to 30 s.", "Together these used 54 vCPU-minutes."]}}